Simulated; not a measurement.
{"molecule": "C2H3", "what": "The cross section and rate for the ionisation of vinyl radical by electrons, with its polarisability, in the gas", "formula": "C2H3", "smiles": "[CH]=C", "about": "Each species is calculated as one molecule in vacuum, in its lowest form found. Molecules are chosen to fill series, and some have never been made.", "series": ["The ions of fluorovinyl radicals, in the gas", "The ions of hydrocarbon radicals, in the gas"], "method": {"structure": "The lowest form found of the neutral, a doublet, from starts that the learned potential OrbMol-v2 proposed. It was relaxed in ωB97X-D3(BJ), in PySCF.", "cross_section": "The binary-encounter-Bethe (BEB) model of Kim and Rudd (Phys. Rev. A 50, 3954), a formula with no fitted constant, on the binding and kinetic energies of Hartree–Fock orbitals from PySCF 2.15.1. Those are in def2-TZVP. The level with the largest share (98%) of the orbital that ωB97X-D3(BJ)'s ion lacks is moved to ωB97M-V's vertical ionisation energy, as is any that lies above that, and the others keep Hartree–Fock's energies, which are often too deep. The rates depend strongly on those levels, so they're rougher than the peak. It's the total over all the ions that a collision gives, but leaves out excitation followed by autoionisation. Orbitals of like energies are listed together.", "on_G₀W₀'s_levels": "The same sum, on ωB97X-D3(BJ)'s orbitals in that basis, with their binding energies from PySCF's G₀W₀ (density-fitted, by analytic continuation), and with no level moved. Each estimates a band of the photoelectron spectrum, without spin–orbit coupling, though beyond about 20 eV a real band often breaks up into satellites. Levels that DFT puts deeper than 40 eV only keep DFT's energies, and are marked so. A level's make-up is Löwdin's, in the free atoms' orbitals. Each spin has levels of its own, which only roughly stand for the ion's multiplets.", "dipole_and_polarisability": "ωB97M-V without its VV10 term, in PySCF, with all electrons in x2c-TZVPPall and diffuse functions. The polarisability is the electronic part alone, from the dipole in small static fields."}, "checks_against_measurements": ["On 13 measured peak cross sections of main-group molecules (etchants, CO2 and halides of Si, Ga, Ge and Sn), BEB on Hartree–Fock's levels is off by a mean of 1.54 Å² (20.6%), and it misses the limits that were set beforehand (20% in values, 50% in their differences, and 85% of those with the right sign). Its mean signed error is -9.8%, and its largest is 3.71 Å². Its differences between related molecules are 38% off, and 10 of the 11 that are clearly not zero have the right sign. On those 13, BEB on G₀W₀'s levels is off by 22.7%, and misses the limits too. On 7 more (alcohols, oxides of nitrogen and C2H2), which are too few to judge, the two are off by 12.5% and 20.6%, or 16.1% and 19.5% with a rough value for SiMe4.", "The rates, and the cross sections away from the peak, aren't checked.", "On 240 measured photoelectron bands up to 20 eV, of 50 small closed-shell molecules with no metal (matched in order), G₀W₀ is off by a mean of 0.24 eV (1.6%) and at most 1.0 eV, which passes the limit of 3% that was set beforehand. On 58 measured first bands of closed shells, many with heavy atoms, G₀W₀ is off by a mean of 0.15 eV (1.3%) and at most 0.5 eV, which passes the limit of 3% that was set beforehand. Radicals' aren't checked.", "On 16 measured polarisabilities (of hydrides, halides, three metallocenes and OsO4), ωB97M-V is off by a mean of 0.31 Å³ (3.6%), which passes the limit of 6% that was set beforehand, as do its trends. It had no case like this one, so this counts as unchecked."], "vertical_ionisation_energy_eV": {"ωB97M-V": 9.42, "PBE0-D3(BJ)": 9.67, "r²SCAN-D4": 9.72, "B2GP-PLYP-D3(BJ)": 9.55, "CCSD(T)": 9.54}, "Hartree–Fock_orbitals_[binding_eV,kinetic_eV,electrons]": [[10.8, 27.6, 1], [10.9, 33.6, 1, "moved to the ionisation energy"], [11.2, 28.1, 1], [15.6, 28.6, 1], [16.6, 31.5, 2], [17.3, 29.2, 1], [20.1, 33.0, 1], [21.4, 33.9, 1], [27.7, 42.3, 1], [28.6, 43.2, 1], [305.7, 435.9, 4]], "BEB_cross_section_Å²": {"10 eV": 0.042, "12 eV": 0.311, "15 eV": 0.856, "20 eV": 1.83, "30 eV": 3.39, "50 eV": 4.68, "70 eV": 4.94, "100 eV": 4.78, "200 eV": 3.76, "500 eV": 2.18, "1000 eV": 1.32}, "its_peak": {"eV": 72, "Å²": 4.94}, "BEB_rate_coefficient_for_Maxwellian_electrons_m³_per_s": {"kT = 2 eV": {"value": 1.5e-16, "with_the_methods'_highest_and_lowest_ionisation_energies": [1.4e-16, 1.5e-16]}, "kT = 3 eV": {"value": 1.1e-15, "with_the_methods'_highest_and_lowest_ionisation_energies": [1.1e-15, 1.1e-15]}, "kT = 5 eV": {"value": 7e-15, "with_the_methods'_highest_and_lowest_ionisation_energies": [6.7e-15, 7e-15]}, "kT = 10 eV": {"value": 3.5e-14, "with_the_methods'_highest_and_lowest_ionisation_energies": [3.4e-14, 3.5e-14]}}, "on_G₀W₀'s_levels": {"G₀W₀_levels_[binding_eV,kinetic_eV,electrons,make-up]": [[9.8, 34.1, 1, "76% C 2p"], [10.8, 28.4, 1, "97% C 2p"], [11.1, 28.9, 1, "97% C 2p"], [14.9, 29.8, 1, "61% C 2p, 34% H 1s"], [15.4, 31.7, 1, "64% C 2p, 30% H 1s"], [15.8, 31.7, 1, "67% C 2p, 27% H 1s"], [16.3, 30.0, 1, "67% C 2p, 27% H 1s"], [18.9, 34.0, 1, "33% H 1s, 33% C 2p"], [19.6, 34.7, 1, "33% H 1s, 32% C 2s"], [24.4, 43.0, 1, "67% C 2s"], [24.9, 43.6, 1, "68% C 2s"], [279.9, 435.4, 4, "99% C 1s", "DFT's"]], "BEB_cross_section_Å²": {"10 eV": 0.015, "12 eV": 0.275, "15 eV": 0.809, "20 eV": 1.9, "30 eV": 3.59, "50 eV": 4.94, "70 eV": 5.19, "100 eV": 5.02, "200 eV": 3.93, "500 eV": 2.28, "1000 eV": 1.38}, "its_peak": {"eV": 72, "Å²": 5.19}, "BEB_rate_coefficient_for_Maxwellian_electrons_m³_per_s": {"kT = 2 eV": 1.4e-16, "kT = 3 eV": 1.1e-15, "kT = 5 eV": 7.1e-15, "kT = 10 eV": 3.6e-14}, "agreement": "Its first level, at 9.77 eV, is 4% above ωB97M-V's vertical ionisation energy. Its peak is 5% above that on Hartree–Fock's levels, and its rate at kT = 3 eV is 3% below theirs."}, "in_ωB97M-V": {"dipole_moment_D": 0.71, "mean_polarisability_Å³": 4.03}, "atoms_in_ωB97X-D3(BJ)_Å": "C 0.000 0.000 0.000; C -1.287 0.203 0.029; H 0.883 0.472 -0.410; H -1.740 1.065 -0.466; H -1.967 -0.471 0.545", "run_times": ["ωB97X-D3(BJ) relaxations of a neutral species, with its vibrations, and its single points in four functionals and with spin–orbit coupling, and its ions at that structure, its Hartree–Fock orbitals and its dipole in small fields, in PySCF (5 atoms): 86 s on 4 vCPUs (AMD EPYC).", "ωB97X-D3(BJ) single points of a neutral and its cation, with the neutral's Hartree–Fock orbitals and G0W0 levels, in PySCF (5 atoms): 8 s on 4 vCPUs (AMD EPYC)."]}